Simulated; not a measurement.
{"series": "Responses to fields and strains: GaN with 12 X on cation sites and 12 Si on cation sites, in a cell of 48 formula units, stress-free", "what_changes": "the element X", "about": "These values are gathered from the members' own records, and the series may have further members that aren't given here. A pair of members is compared in the methods that have both. The methods disagree on it if two put it in opposite orders, each by more than any stated margin, and it's otherwise too close to tell if one is within that margin. Signs are counted likewise. A percentage is null where the mean size is within the margin. Agreement between methods doesn't show that they're right.", "quantities": [{"quantity": "the wurtzite phase's static permittivity along c", "methods_and_checks": ["DFT, for one domain at 0 K, from structures that the learned potential PET-MAD proposed. Each functional has its own relaxations. Against measurements, the static permittivity of stress-free cells in r²SCAN+rVV10 had errors of +0 to +1% (2 values) in GaN."], "members": [{"member": "Mg", "r²SCAN+rVV10": 10.21, "r²SCAN": 10.29, "PBEsol": 10.88, "LDA": 10.48, "HSE06": 10.04}, {"member": "Ca", "r²SCAN+rVV10": 11.91, "r²SCAN": 12.01, "PBEsol": 12.62, "LDA": 12.21, "HSE06": 11.6}, {"member": "Zn", "r²SCAN+rVV10": 10.76, "r²SCAN": 10.86, "PBEsol": 11.46, "LDA": 10.99, "HSE06": 10.52}, {"member": "Be", "r²SCAN+rVV10": 10.71, "r²SCAN": 10.81, "PBEsol": 11.24, "LDA": 10.84, "HSE06": 10.58}, {"member": "Sr", "r²SCAN+rVV10": 15.24, "r²SCAN": 18.89, "PBEsol": 15.74, "LDA": 15.15, "HSE06": 16.03}], "agreement": {"margin": 0.05, "all methods": {"on_each_member's_sign": {"agree": 5, "disagree": 0}, "on_each_pair's_order": {"agree": 9, "disagree": 1}}, "r²SCAN against r²SCAN+rVV10": {"on_each_member's_sign": {"agree": 5, "disagree": 0}, "on_each_pair's_order": {"agree": 9, "disagree": 0, "too_close_to_tell": 1}, "mean_difference": 0.806, "mean_absolute_difference_as_percent_of_the_mean_size": 6.9, "mean_absolute_difference_in_changes_between_members_as_percent_of_their_mean_size": 63.4}, "PBEsol against r²SCAN+rVV10": {"on_each_member's_sign": {"agree": 5, "disagree": 0}, "on_each_pair's_order": {"agree": 9, "disagree": 0, "too_close_to_tell": 1}, "mean_difference": 0.622, "mean_absolute_difference_as_percent_of_the_mean_size": 5.3, "mean_absolute_difference_in_changes_between_members_as_percent_of_their_mean_size": 5.2}, "LDA against r²SCAN+rVV10": {"on_each_member's_sign": {"agree": 5, "disagree": 0}, "on_each_pair's_order": {"agree": 9, "disagree": 0, "too_close_to_tell": 1}, "mean_difference": 0.168, "mean_absolute_difference_as_percent_of_the_mean_size": 1.7, "mean_absolute_difference_in_changes_between_members_as_percent_of_their_mean_size": 8.2}, "HSE06 against r²SCAN+rVV10": {"on_each_member's_sign": {"agree": 5, "disagree": 0}, "on_each_pair's_order": {"agree": 9, "disagree": 0, "too_close_to_tell": 1}, "mean_difference": -0.012, "mean_absolute_difference_as_percent_of_the_mean_size": 2.8, "mean_absolute_difference_in_changes_between_members_as_percent_of_their_mean_size": 20.5}}}, {"quantity": "the wurtzite phase's e33, in C/m²", "methods_and_checks": ["DFT, for one domain at 0 K, from structures that the learned potential PET-MAD proposed. Each functional has its own relaxations. This quantity wasn't checked against measurements in GaN."], "members": [{"member": "Mg", "r²SCAN+rVV10": 1.09, "r²SCAN": 1.03, "PBEsol": 1.09, "LDA": 1.15, "HSE06": 1.07}, {"member": "Ca", "r²SCAN+rVV10": 1.26, "r²SCAN": 1.2, "PBEsol": 1.26, "LDA": 1.33, "HSE06": 1.22}, {"member": "Zn", "r²SCAN+rVV10": 0.79, "r²SCAN": 0.73, "PBEsol": 0.78, "LDA": 0.84, "HSE06": 0.77}, {"member": "Be", "r²SCAN+rVV10": 0.54, "r²SCAN": 0.46, "PBEsol": 0.6, "LDA": 0.68, "HSE06": 0.53}, {"member": "Sr", "r²SCAN+rVV10": 0.36, "r²SCAN": -0.5, "PBEsol": 0.59, "LDA": 0.65, "HSE06": -0.09}], "agreement": {"margin": 0.015, "all methods": {"on_each_member's_sign": {"agree": 4, "disagree": 1}, "on_each_pair's_order": {"agree": 9, "disagree": 0, "too_close_to_tell": 1}}, "r²SCAN against r²SCAN+rVV10": {"on_each_member's_sign": {"agree": 4, "disagree": 1}, "on_each_pair's_order": {"agree": 10, "disagree": 0}, "mean_difference": -0.224, "mean_absolute_difference_as_percent_of_the_mean_size": 27.7, "mean_absolute_difference_in_changes_between_members_as_percent_of_their_mean_size": 68.9}, "PBEsol against r²SCAN+rVV10": {"on_each_member's_sign": {"agree": 5, "disagree": 0}, "on_each_pair's_order": {"agree": 9, "disagree": 0, "too_close_to_tell": 1}, "mean_difference": 0.056, "mean_absolute_difference_as_percent_of_the_mean_size": 7.4, "mean_absolute_difference_in_changes_between_members_as_percent_of_their_mean_size": 23.0}, "LDA against r²SCAN+rVV10": {"on_each_member's_sign": {"agree": 5, "disagree": 0}, "on_each_pair's_order": {"agree": 10, "disagree": 0}, "mean_difference": 0.122, "mean_absolute_difference_as_percent_of_the_mean_size": 15.1, "mean_absolute_difference_in_changes_between_members_as_percent_of_their_mean_size": 23.8}, "HSE06 against r²SCAN+rVV10": {"on_each_member's_sign": {"agree": 4, "disagree": 1}, "on_each_pair's_order": {"agree": 10, "disagree": 0}, "mean_difference": -0.108, "mean_absolute_difference_as_percent_of_the_mean_size": 13.4, "mean_absolute_difference_in_changes_between_members_as_percent_of_their_mean_size": 38.3}}}, {"quantity": "the wurtzite phase's d33 with its plane clamped, in pm/V", "methods_and_checks": ["DFT, for one domain at 0 K, from structures that the learned potential PET-MAD proposed. Each functional has its own relaxations. This quantity wasn't checked against measurements in GaN."], "members": [{"member": "Mg", "r²SCAN+rVV10": 3.14, "r²SCAN": 2.99, "PBEsol": 3.34, "LDA": 3.32, "HSE06": 3.08}, {"member": "Ca", "r²SCAN+rVV10": 4.9, "r²SCAN": 4.7, "PBEsol": 5.2, "LDA": 5.2, "HSE06": 4.72}, {"member": "Zn", "r²SCAN+rVV10": 1.98, "r²SCAN": 1.85, "PBEsol": 2.06, "LDA": 2.06, "HSE06": 1.95}, {"member": "Be", "r²SCAN+rVV10": 1.26, "r²SCAN": 1.09, "PBEsol": 1.48, "LDA": 1.56, "HSE06": 1.25}, {"member": "Sr", "r²SCAN+rVV10": 1.41, "r²SCAN": -2.24, "PBEsol": 2.45, "LDA": 2.52, "HSE06": -0.43}], "agreement": {"margin": 0.05, "all methods": {"on_each_member's_sign": {"agree": 4, "disagree": 1}, "on_each_pair's_order": {"agree": 8, "disagree": 2}}, "r²SCAN against r²SCAN+rVV10": {"on_each_member's_sign": {"agree": 4, "disagree": 1}, "on_each_pair's_order": {"agree": 9, "disagree": 1}, "mean_difference": -0.86, "mean_absolute_difference_as_percent_of_the_mean_size": 33.9, "mean_absolute_difference_in_changes_between_members_as_percent_of_their_mean_size": 78.7}, "PBEsol against r²SCAN+rVV10": {"on_each_member's_sign": {"agree": 5, "disagree": 0}, "on_each_pair's_order": {"agree": 9, "disagree": 1}, "mean_difference": 0.368, "mean_absolute_difference_as_percent_of_the_mean_size": 14.5, "mean_absolute_difference_in_changes_between_members_as_percent_of_their_mean_size": 22.4}, "LDA against r²SCAN+rVV10": {"on_each_member's_sign": {"agree": 5, "disagree": 0}, "on_each_pair's_order": {"agree": 9, "disagree": 1}, "mean_difference": 0.394, "mean_absolute_difference_as_percent_of_the_mean_size": 15.5, "mean_absolute_difference_in_changes_between_members_as_percent_of_their_mean_size": 24.2}, "HSE06 against r²SCAN+rVV10": {"on_each_member's_sign": {"agree": 4, "disagree": 1}, "on_each_pair's_order": {"agree": 9, "disagree": 1}, "mean_difference": -0.424, "mean_absolute_difference_as_percent_of_the_mean_size": 16.7, "mean_absolute_difference_in_changes_between_members_as_percent_of_their_mean_size": 42.3}}}, {"quantity": "the wurtzite phase's thickness coupling kt², in %", "methods_and_checks": ["DFT, for one domain at 0 K, from structures that the learned potential PET-MAD proposed. Each functional has its own relaxations. This quantity wasn't checked against measurements in GaN."], "members": [{"member": "Mg", "r²SCAN+rVV10": 3.6, "r²SCAN": 3.3, "PBEsol": 3.6, "LDA": 4.0, "HSE06": 3.6}, {"member": "Ca", "r²SCAN+rVV10": 5.5, "r²SCAN": 5.0, "PBEsol": 5.5, "LDA": 6.0, "HSE06": 5.3}, {"member": "Zn", "r²SCAN+rVV10": 1.6, "r²SCAN": 1.4, "PBEsol": 1.6, "LDA": 1.7, "HSE06": 1.6}, {"member": "Be", "r²SCAN+rVV10": 0.7, "r²SCAN": 0.5, "PBEsol": 0.9, "LDA": 1.1, "HSE06": 0.7}, {"member": "Sr", "r²SCAN+rVV10": 0.4, "r²SCAN": 0.7, "PBEsol": 1.0, "LDA": 1.2, "HSE06": 0.0}], "agreement": {"margin": 0.15, "all methods": {"on_each_member's_sign": {"agree": 4, "disagree": 0, "too_close_to_tell": 1}, "on_each_pair's_order": {"agree": 9, "disagree": 1}}, "r²SCAN against r²SCAN+rVV10": {"on_each_member's_sign": {"agree": 5, "disagree": 0}, "on_each_pair's_order": {"agree": 9, "disagree": 1}, "mean_difference": -0.18, "mean_absolute_difference_as_percent_of_the_mean_size": 12.7, "mean_absolute_difference_in_changes_between_members_as_percent_of_their_mean_size": 13.0}, "PBEsol against r²SCAN+rVV10": {"on_each_member's_sign": {"agree": 5, "disagree": 0}, "on_each_pair's_order": {"agree": 9, "disagree": 0, "too_close_to_tell": 1}, "mean_difference": 0.16, "mean_absolute_difference_as_percent_of_the_mean_size": 6.8, "mean_absolute_difference_in_changes_between_members_as_percent_of_their_mean_size": 10.7}, "LDA against r²SCAN+rVV10": {"on_each_member's_sign": {"agree": 5, "disagree": 0}, "on_each_pair's_order": {"agree": 9, "disagree": 0, "too_close_to_tell": 1}, "mean_difference": 0.44, "mean_absolute_difference_as_percent_of_the_mean_size": 18.6, "mean_absolute_difference_in_changes_between_members_as_percent_of_their_mean_size": 11.5}, "HSE06 against r²SCAN+rVV10": {"on_each_member's_sign": {"agree": 4, "disagree": 0, "too_close_to_tell": 1}, "on_each_pair's_order": {"agree": 10, "disagree": 0}, "mean_difference": -0.12, "mean_absolute_difference_as_percent_of_the_mean_size": 5.1, "mean_absolute_difference_in_changes_between_members_as_percent_of_their_mean_size": 7.6}}}, {"quantity": "the wurtzite phase's C33, in GPa", "methods_and_checks": ["DFT, for one domain at 0 K, from structures that the learned potential PET-MAD proposed. Each functional has its own relaxations. Against measurements, the stiffness of stress-free cells in r²SCAN+rVV10 had errors of −2 to +5% (5 values) in GaN."], "members": [{"member": "Mg", "r²SCAN+rVV10": 348.0, "r²SCAN": 345.0, "PBEsol": 326.0, "LDA": 347.0, "HSE06": 347.0}, {"member": "Ca", "r²SCAN+rVV10": 257.0, "r²SCAN": 255.0, "PBEsol": 242.0, "LDA": 257.0, "HSE06": 259.0}, {"member": "Zn", "r²SCAN+rVV10": 400.0, "r²SCAN": 395.0, "PBEsol": 380.0, "LDA": 408.0, "HSE06": 395.0}, {"member": "Be", "r²SCAN+rVV10": 428.0, "r²SCAN": 421.0, "PBEsol": 407.0, "LDA": 434.0, "HSE06": 422.0}, {"member": "Sr", "r²SCAN+rVV10": 254.0, "r²SCAN": 225.0, "PBEsol": 241.0, "LDA": 257.0, "HSE06": 216.0}], "agreement": {"margin": 1.5, "all methods": {"on_each_member's_sign": {"agree": 5, "disagree": 0}, "on_each_pair's_order": {"agree": 9, "disagree": 0, "too_close_to_tell": 1}}, "r²SCAN against r²SCAN+rVV10": {"on_each_member's_sign": {"agree": 5, "disagree": 0}, "on_each_pair's_order": {"agree": 10, "disagree": 0}, "mean_difference": -9.2, "mean_absolute_difference_as_percent_of_the_mean_size": 2.7, "mean_absolute_difference_in_changes_between_members_as_percent_of_their_mean_size": 11.8}, "PBEsol against r²SCAN+rVV10": {"on_each_member's_sign": {"agree": 5, "disagree": 0}, "on_each_pair's_order": {"agree": 9, "disagree": 0, "too_close_to_tell": 1}, "mean_difference": -18.2, "mean_absolute_difference_as_percent_of_the_mean_size": 5.4, "mean_absolute_difference_in_changes_between_members_as_percent_of_their_mean_size": 4.9}, "LDA against r²SCAN+rVV10": {"on_each_member's_sign": {"agree": 5, "disagree": 0}, "on_each_pair's_order": {"agree": 9, "disagree": 0, "too_close_to_tell": 1}, "mean_difference": 3.2, "mean_absolute_difference_as_percent_of_the_mean_size": 1.1, "mean_absolute_difference_in_changes_between_members_as_percent_of_their_mean_size": 4.9}, "HSE06 against r²SCAN+rVV10": {"on_each_member's_sign": {"agree": 5, "disagree": 0}, "on_each_pair's_order": {"agree": 10, "disagree": 0}, "mean_difference": -9.6, "mean_absolute_difference_as_percent_of_the_mean_size": 3.1, "mean_absolute_difference_in_changes_between_members_as_percent_of_their_mean_size": 17.3}}}]}